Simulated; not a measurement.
{"molecule": "GaMe2(NiPr2)", "what": "The cross section and rate for the ionisation of (diisopropylamido)dimethylgallium by electrons, with its polarisability, in the gas", "formula": "C8H20GaN", "ligands": {"Me": "methyl", "NiPr2": "diisopropylamido"}, "about": "Each species is calculated as one molecule in vacuum, in its lowest form found. Molecules are chosen to fill series, and some have never been made.", "series": ["The ions of MMe2(NiPr2), in the gas", "The ions of Ga(NiPr2)X2, in the gas", "The ions of GaMe2X, in the gas"], "method": {"structure": "The lowest form found of the neutral, a singlet, from starts that the learned potential OrbMol-v2 proposed. It was relaxed in ωB97X-D3(BJ), in PySCF.", "cross_section": "The binary-encounter-Bethe (BEB) model of Kim and Rudd (Phys. Rev. A 50, 3954), a formula with no fitted constant, on the binding and kinetic energies of Hartree–Fock orbitals from PySCF 2.15.1. Those are in def2-TZVP. The level with the largest share (99%) of the orbital that ωB97X-D3(BJ)'s ion lacks is moved to ωB97M-V's vertical ionisation energy, as is any that lies above that, and the others keep Hartree–Fock's energies, which are often too deep. The rates depend strongly on those levels, so they're rougher than the peak. It's the total over all the ions that a collision gives, but leaves out excitation followed by autoionisation. Orbitals of like energies are listed together. Atoms beyond Ne have that basis uncontracted, and SBKJC core potentials, after Huo and Kim (Chem. Phys. Lett. 319, 576). Ionisation from those cores is left out.", "on_G₀W₀'s_levels": "The same sum, on ωB97X-D3(BJ)'s orbitals in that basis, with their binding energies from PySCF's G₀W₀ (density-fitted, by analytic continuation), and with no level moved. Each estimates a band of the photoelectron spectrum, without spin–orbit coupling, though beyond about 20 eV a real band often breaks up into satellites. Levels that DFT puts deeper than 40 eV only keep DFT's energies, and are marked so. A level's make-up is Löwdin's, in the free atoms' orbitals.", "dipole_and_polarisability": "ωB97M-V without its VV10 term, in PySCF, with all electrons in x2c-TZVPPall and diffuse functions. The polarisability is the electronic part alone, from the dipole in small static fields."}, "checks_against_measurements": ["On 13 measured peak cross sections of main-group molecules (etchants, CO2 and halides of Si, Ga, Ge and Sn), BEB on Hartree–Fock's levels is off by a mean of 1.54 Å² (20.6%), and it misses the limits that were set beforehand (20% in values, 50% in their differences, and 85% of those with the right sign). Its mean signed error is -9.8%, and its largest is 3.71 Å². Its differences between related molecules are 38% off, and 10 of the 11 that are clearly not zero have the right sign. On those 13, BEB on G₀W₀'s levels is off by 22.7%, and misses the limits too. On 7 more (alcohols, oxides of nitrogen and C2H2), which are too few to judge, the two are off by 12.5% and 20.6%, or 16.1% and 19.5% with a rough value for SiMe4.", "The rates, and the cross sections away from the peak, aren't checked.", "On 240 measured photoelectron bands up to 20 eV, of 50 small closed-shell molecules with no metal (matched in order), G₀W₀ is off by a mean of 0.24 eV (1.6%) and at most 1.0 eV, which passes the limit of 3% that was set beforehand. On 58 measured first bands of closed shells, many with heavy atoms, G₀W₀ is off by a mean of 0.15 eV (1.3%) and at most 0.5 eV, which passes the limit of 3% that was set beforehand. Radicals' aren't checked.", "On 16 measured polarisabilities (of hydrides, halides, three metallocenes and OsO4), ωB97M-V is off by a mean of 0.31 Å³ (3.6%), which passes the limit of 6% that was set beforehand, as do its trends. It had no case like this one, so this counts as unchecked."], "vertical_ionisation_energy_eV": {"ωB97M-V": 7.61, "PBE0-D3(BJ)": 7.43, "r²SCAN-D4": 7.37, "B2GP-PLYP-D3(BJ)": 7.61}, "Hartree–Fock_orbitals_[binding_eV,kinetic_eV,electrons]": [[9.0, 45.6, 2, "moved to the ionisation energy"], [10.4, 35.2, 2], [11.0, 42.3, 2], [12.4, 34.7, 2], [12.8, 32.7, 4], [13.4, 32.5, 4], [14.3, 27.1, 6], [14.6, 26.7, 6], [14.9, 26.4, 4], [15.7, 27.3, 4], [15.9, 28.8, 2], [16.8, 29.7, 2], [17.8, 27.8, 2], [20.1, 37.2, 2], [21.9, 35.6, 2], [24.8, 36.9, 6], [25.2, 34.3, 2], [26.3, 46.5, 2], [28.5, 37.0, 2], [30.8, 287.1, 2], [31.1, 346.8, 8], [32.4, 99.9, 2], [122.2, 166.7, 6], [178.2, 88.6, 2], [305.2, 435.9, 16], [422.2, 601.9, 2]], "BEB_cross_section_Å²": {"8 eV": 0.0739, "10 eV": 0.482, "12 eV": 1.12, "15 eV": 3.08, "20 eV": 9.06, "30 eV": 17.8, "50 eV": 25.3, "70 eV": 26.9, "100 eV": 26.3, "200 eV": 21.1, "500 eV": 12.5, "1000 eV": 7.68}, "its_peak": {"eV": 76, "Å²": 27.0}, "BEB_rate_coefficient_for_Maxwellian_electrons_m³_per_s": {"kT = 2 eV": {"value": 7.5e-16, "with_the_methods'_highest_and_lowest_ionisation_energies": [7.5e-16, 8.3e-16]}, "kT = 3 eV": {"value": 5.2e-15, "with_the_methods'_highest_and_lowest_ionisation_energies": [5.2e-15, 5.5e-15]}, "kT = 5 eV": {"value": 3.3e-14, "with_the_methods'_highest_and_lowest_ionisation_energies": [3.3e-14, 3.4e-14]}, "kT = 10 eV": {"value": 1.8e-13, "with_the_methods'_highest_and_lowest_ionisation_energies": [1.8e-13, 1.8e-13]}}, "on_G₀W₀'s_levels": {"G₀W₀_levels_[binding_eV,kinetic_eV,electrons,make-up]": [[7.9, 47.0, 2, "68% N 2p"], [9.8, 37.9, 2, "73% C 2p"], [10.2, 45.1, 2, "41% C 2p, 28% N 2p"], [11.6, 35.3, 2, "52% C 2p, 37% H 1s"], [12.0, 34.0, 4, "65% C 2p, 28% H 1s"], [12.5, 33.2, 4, "59% C 2p, 30% H 1s"], [13.5, 27.9, 6, "59% C 2p, 38% H 1s"], [13.7, 27.6, 6, "58% C 2p, 34% H 1s"], [14.0, 27.1, 4, "62% C 2p, 32% H 1s"], [14.6, 28.5, 6, "60% C 2p, 24% H 1s"], [15.4, 31.2, 2, "59% C 2p"], [16.3, 29.1, 2, "59% C 2p, 20% H 1s"], [18.0, 39.2, 2, "35% C 2p, 25% H 1s"], [19.6, 37.5, 2, "30% C 2s, 28% H 1s"], [21.8, 48.7, 4, "47% C 2s, 36% H 1s"], [22.0, 40.8, 2, "48% C 2s, 35% H 1s"], [22.3, 35.4, 2, "47% C 2s, 32% H 1s"], [22.8, 73.8, 2, "32% C 2s, 20% H 1s"], [24.8, 58.7, 2, "56% C 2s, 20% H 1s"], [25.1, 315.7, 6, "89% Ga 3d"], [25.2, 352.4, 4, "99% Ga 3d"], [27.3, 51.2, 2, "35% N 2s, 33% C 2s"], [104.4, 165.6, 6, "100% Ga 3p", "DFT's"], [155.2, 87.9, 2, "99% Ga 3s", "DFT's"], [279.3, 435.5, 16, "99% C 1s", "DFT's"], [391.2, 601.4, 2, "100% N 1s", "DFT's"]], "BEB_cross_section_Å²": {"8 eV": 0.014, "10 eV": 0.405, "12 eV": 1.23, "15 eV": 4.19, "20 eV": 11.1, "30 eV": 20.8, "50 eV": 28.6, "70 eV": 30.1, "100 eV": 29.2, "200 eV": 23.2, "500 eV": 13.8, "1000 eV": 8.45}, "its_peak": {"eV": 73, "Å²": 30.1}, "BEB_rate_coefficient_for_Maxwellian_electrons_m³_per_s": {"kT = 2 eV": 8.3e-16, "kT = 3 eV": 6.3e-15, "kT = 5 eV": 4e-14, "kT = 10 eV": 2.1e-13}, "agreement": "Its first level, at 7.92 eV, is 4% above ωB97M-V's vertical ionisation energy. Its peak is 12% above that on Hartree–Fock's levels, and its rate at kT = 3 eV is 19% above theirs."}, "in_ωB97M-V": {"dipole_moment_D": 0.23, "mean_polarisability_Å³": 20.4}, "atoms_in_ωB97X-D3(BJ)_Å": "Ga 0.000 0.000 0.000; C -0.828 -1.006 1.479; H -1.590 -1.710 1.106; H -1.314 -0.329 2.198; H -0.078 -1.600 2.026; C -0.082 1.964 -0.100; H -0.119 2.399 0.911; H 0.762 2.414 -0.642; H -1.007 2.268 -0.619; C 0.529 0.387 -3.316; C 1.485 -0.462 -2.471; C 2.751 0.318 -2.098; N 0.817 -1.014 -1.290; C 0.818 -2.474 -1.166; C 0.014 -3.158 -2.279; C 2.231 -3.061 -1.053; H -0.351 -0.205 -3.608; H 1.022 0.756 -4.230; H 0.177 1.264 -2.749; H 1.803 -1.306 -3.105; H 3.445 -0.322 -1.532; H 3.273 0.692 -2.994; H 2.500 1.186 -1.467; H 0.304 -2.701 -0.218; H -1.015 -2.766 -2.304; H 0.465 -2.990 -3.270; H -0.033 -4.248 -2.118; H 2.190 -4.149 -0.881; H 2.775 -2.597 -0.216; H 2.816 -2.895 -1.973", "run_times": ["ωB97X-D3(BJ) relaxations of a neutral species, with its vibrations, and its single points in four functionals and with spin–orbit coupling, and its ions at that structure, its Hartree–Fock orbitals and its dipole in small fields, in PySCF (30 atoms): 1,060 s on 16 vCPUs (AMD EPYC).", "ωB97X-D3(BJ) single points of a neutral and its cation, with the neutral's Hartree–Fock orbitals and G0W0 levels, in PySCF (30 atoms): 471 s on 16 vCPUs (AMD EPYC)."]}